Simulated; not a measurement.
{"film": "Rh", "face": "Rh(100)", "precursor": "[RhCl(PF3)2]2", "co_reactants": ["O2", "H2"], "about": "A calculated cycle of thermal atomic layer deposition (ALD), in growth on one face of the film itself, so it says nothing of nucleation on another material. Its values are calculated, and use a measurement only where they say so. The precursor and the process may never have been tried, and volatility wasn't calculated. * marks an adsorbed species, (g) a gas and (s) a solid. Formulas show which atoms are joined, and no multiple bonds.", "caveat": "In rev-vdW-DF2's tests of this slab with Cl, CO and an adatom, a finer k-mesh than the energies' moved an energy of adsorption by up to 0.01 eV (0.6%), a wider cell (where the site was the same) by 0.007 eV (0.4%), and more held layers by 0.02 eV (1.1%), where the percentages are of those energies' mean size.", "series": ["Thermal ALD on Rh(100) with O2 and then H2, in which the metal's precursor changes", "Thermal ALD on Rh(100) from [RhCl(PF3)2]2, in which the co-reactant changes", "Thermal ALD from [RhCl(PF3)2]2 and O2 and then H2, in which the film or its face changes"], "conditions": "[RhCl(PF3)2]2 at 10 Pa for 2 s, then O2 at 100 Pa for 10 s, then H2 at 100 Pa for 10 s, each followed by 5 s in vacuum. Single RhCl(PF3)2 units are in equilibrium with larger molecules, which are taken to land as such units with no barrier.", "method": {"slab": "The slab was cut from the crystal at rev-vdW-DF2's lattice (a = 3.811 Å), and is 7.6 Å thick, with its lowest 60% of atoms held. In rev-vdW-DF2 its surface energy is 14% above that of the lowest face that was tried, (111).", "dft": "Plane-wave PAW DFT in our DFT code. Each adsorbed fragment and each step was calculated alone on a slab about 11 to 14 Å wide. Learned potentials proposed poses and paths, and rev-vdW-DF2 gave the structures and the adsorbates' harmonic vibrations. r²SCAN+rVV10, optB88-vdW and RPBE are single points on those. optB88-vdW is close kin to rev-vdW-DF2, so their agreement shows little. RPBE has no dispersion, and can leave a molecule unbound on those structures, which acts as a false barrier to its landing, so its kinetics means little for bulky precursors.", "network": "The steps were listed by rule: the loss of each ligand, the scissions of small fragments, chosen transfers of H and of ligands, and the ways to volatile products. A step outside that list may be faster. A metal complex or silane that any of our cycles doses is taken only in the pose in which it lands, even where a step makes it on the face. Some have a form that is lower by 0.2 to about 2 eV, so such a step can be far too slow.", "rates": "Harmonic transition-state theory, on the adsorbates' own modes less a saddle's lowest, with those under 50 cm⁻¹ raised to that, and ideal gases with their full entropy. There's no tunnelling, and equivalent paths count once. Diffusion and a molecule's landing in its adsorbed state are assumed to have no barrier. An atom joins or leaves a solid, with no barrier, as a bare adatom. On a flat face a lone one usually lies well above the solid, so the last ligand may leave more easily at a real step or island. A metal atom can also do so with one of the face's O, as at a kink, and in a further run with one halogen. Either can give etching, which may or may not be real. Where DFT's layers of a compound film's own elements, or of Al or Zn, gather into islands, atoms also pass straight between those and the solids, which can speed etching as well as growth, though a step's values are a lone adatom's. Other atoms first have to leave theirs.", "simulation": "Our own mean-field rate equations, with 15 sites a nm² and nothing fitted to measurements, ran from the clean face for up to 100 cycles. Residues can go on building up for thousands, so even a growth that isn't marked as still changing may later fall, or stop. By-products never return, one with a metal, Si or B but no C or H leaves no faster than its vapour pressure in that functional allows (where it isn't also a reactant, and the calculated solids and 100 Pa of O2 can make it up; RPBE's is often many powers of ten above the others', and can give false etching), and the face keeps its structure. In a cycle, residues stay on top and block the face, and a solid that their chemical potentials favour is only noted. The precursor was also run by itself, on the steps that all its cycles on this face share, and once more with its metal's carbides, nitrides, oxides and phosphides free to grow and one atomic layer of the film within reach. Any carbon of its own can also become graphite, with no barrier, in a third such run, and in no other. In those three its own O, and its N except on a nitride, are crowded as its other fragments are. No other solid has a surface of its own, so the model can miss the growth of an oxide that ends a real window. The cycles ended sooner only where they repeated exactly, or were very slow to integrate. Any others are marked as still changing if their deposit varied by over 5% plus 0.005 atoms a nm² in the last 30, unless they swing. A swing's mean can depend on the time steps. Bare foreign adatoms that are under 1e-20 a site name no solid, unless the face also holds islands of them, or bare carbon chains. A gas whose solids weren't calculated is assumed to have another halide's vapour pressure: RhCl3 takes RhI3's. In rev-vdW-DF2 at 300 °C, 37 pairs of one metal's like chlorides, bromides and iodides, of which at least one was under 100 Pa, differed by a mean 0.8 powers of ten (6% of the free energy of vaporisation), and Mo's and Rh's fluorides by up to 4.", "crowding": "A fragment's binding weakens as in DFT's layers of it, or of one with the same two or more atoms other than H, and steeply beyond the densest, which a small cell can make too sharp for a large ligand. Any other, and NH3, is raised by the layer's spreading pressure times its van der Waals footprint, and if it's volatile by at most its binding. Any attraction in DFT's layers is left out, unless single atoms gather into islands. A gas with a calculated vapour pressure counts as volatile above 1e-4 Pa, a sharp switch that can itself start or stop the growth. Only this cycle's own layers lend their curves, so another cycle on this face may crowd the same fragment differently. A molecule that may lie on top of the layer takes almost no room, so one that evaporates slowly can pile up past a layer. A metal complex's saddle is raised as its reactants are, and any other by the mean of its two sides. There are no hydrogen bonds between unlike species, so NH3 and H2O are hindered too much. In 5678 of our rev-vdW-DF2 calculations of a fragment or a saddle in a layer of another, made after this rule was chosen, the mean rise was 0.52 eV, and 0.80 eV by this rule, whose mean error was 0.50 eV (77% of the rises' mean size). 40% of those layers were of O, CO, Cl or F, and 75% on pure metals. A full layer can jam, since a step's products need their whole size in it, which can give a false lack of growth. Growth can be very sensitive to those sizes: making one residue 7% smaller cut one cycle's a hundredfold, and giving fragments that differ only in H their own sizes, in place of one, moved some onsets by over 200 K, in several functionals alike. The model also assumes that H crowds only H, that bare metal atoms crowd only each other, that a co-reactant's own O, N, halogen, Si, B, Al or Zn species crowd only each other (but for O beside a halide or oxide precursor), and that all the rest crowd each other. In DFT's layers those groups do crowd each other. The assumption stands in for a real layer's defects and for reactions on top of it, so the groups' amounts can add up to more than a real face holds. One further run has a single group."}, "checks_against_measurements": ["This model missed our pass mark against published processes (70% of each outcome right, and temperatures within 50 K, better than guessing their median and 75% in order). So did an earlier version, whose cases guided its changes. It ran at its own doses, on flat faces, and is fitted to no case, but wasn't built blind to any. Growth counted, self-limited or not, at any temperature that the paper tried, unless one foreign solid stayed favoured. The figures are rev-vdW-DF2's. Its new cases are too few for a pass. Of 6 processes that grew the metal, it grew it in 3, but all of those are just old cases with one more dose. In 6 that grew an oxide or a nitride, it grew no metal, but nothing else either. For 7 precursors, its temperatures of decomposition were a mean 219 K from the published ones (42% of the absolute temperature; +162 K with its sign), or 120 K (23%; +40 K) if their carbon can become graphite, against 85 K for guessing their median. Many of the published ones are only upper bounds, and one is disputed. On the old cases, which are no test of the changes, it grew the metal in 19 of the 24 that did (RPBE in 4, and rev-vdW-DF2 in 2 if every adsorbate crowds every other), and wrongly in 3 of the 11 that didn't. It was off by 78 K (16%; +58 K) in 18 lowest reported temperatures of growth, against 47 K for guessing, and by 267 K (50%; +255 K) in 8 of decomposition, or 126 K (24%; +37 K) with graphite, against 86 K. Temperatures outside 50 to 650 °C count as those ends, and without graphite 9 of the 15 precursors didn't decompose below 650 °C. Most of the processes that grew the metal burn the ligands of Ru, Rh or Ir, and none confirms the model's growth from a chloride, or of a silicide or an aluminide.", "The model also missed our pass mark on published processes for Co, Cu, Ni, Pt, W and four nitrides, with no silicide or aluminide among them. They were listed beforehand, but the model was then changed after runs on closely related cycles, and a few weren't calculated. In rev-vdW-DF2 it grew the metal in 13 of 15 that did (7 if every adsorbate crowds every other, and 4 in RPBE), though two of those were only a Cu precursor's own decomposition. The count stayed at 13 until more of nitrogen's steps were added, which made it 14, but that came after these results had been seen, so the gain is no test. It grew the metal in just 2 of 12 more that had been set aside as poorer tests. It grew a conducting nitride in 2 of 10 that did, and only from 450 °C. Of 28 that gave an oxide, another nitride or nothing, it wrongly grew the conductor in 11 (4 with that crowding), and nothing in 14. With O₂ or O₃ as the only co-reactant, all 12 processes of Co, Cu, Ni and W really gave oxides, but it gave the metal in 7. It was off by a mean 122 K (23% of the absolute temperature; +89 K with its sign) in 11 lowest reported temperatures of growth, most of all on the nitrides, against 79 K for guessing their median. In 11 temperatures of decomposition, many only bounds and none on Cu or Ni, it was off by 264 K (51%; +264 K), or 135 K (26%; +84 K) with graphite, against 66 K. Those figures count as 650 °C the 2 that didn't grow below that, and the 7 that didn't decompose (1 with graphite).", "Against the tabulated enthalpies of 26 whole reactions of 12 precursors (halides, carbonyls and RuO₄), for each molecule of precursor, the mean absolute error was 1.57 eV (47% of the mean size) in rev-vdW-DF2, 1.59 (47%) in r²SCAN+rVV10, 1.94 (57%) in optB88-vdW and 1.76 (52%) in RPBE. Every one was too far uphill in every method, so the methods' spread doesn't show this error. VASP repeated three of them in all but RPBE, and was a further 0.05 to 0.36 eV uphill (2% to 13% of the error). In rev-vdW-DF2, 93 differences between them of over 0.3 eV (5.1 on average) were 15% off, and 95% had the right sign. So rev-vdW-DF2 missed our pass mark (0.5 eV and 15%). For 3 that burn two precursors' ligands, the mean absolute error was 5.53 eV (8.9% of the mean size) in rev-vdW-DF2, 4.46 (7.1%) in r²SCAN+rVV10, 5.67 (9.1%) in optB88-vdW and 4.88 (7.8%) in RPBE. So rev-vdW-DF2 missed our pass mark (the same).", "Against 15 barriers of small molecules on Ru, Rh, Ir and NiAl, derived from measurements (three are those of functionals that match molecular beams, one of them RPBE), the mean absolute error was 0.41 eV (46% of the mean size) in rev-vdW-DF2, 0.50 (55%) in r²SCAN+rVV10, 0.35 (39%) in optB88-vdW and 0.16 (18%) in RPBE. On average rev-vdW-DF2 put the 7 from the gas 0.56 eV (77%) too low, the 5 splittings on the surface 0.29 eV (31%) too low and the 3 recombinations 0.28 eV (22%) too high. In rev-vdW-DF2, 29 differences between them of over 0.2 eV (0.87 on average) were 58% off, and 86% had the right sign. So rev-vdW-DF2 missed our pass mark (0.2 eV and 25%, with differences under 50% off and 85% right in sign). RPBE met it. Trends between faces are barely tested. No measured case had a halogen, a precursor or a large ligand, or was on Mo or a silicide.", "Against 9 binding energies of H, O and small molecules on Ru, Rh and Ir, derived from measurements, the mean absolute error was 0.33 eV (29% of the mean size) in rev-vdW-DF2, 0.49 (43%) in r²SCAN+rVV10, 0.33 (29%) in optB88-vdW and 0.29 (25%) in RPBE. In rev-vdW-DF2, all of them were too strong. RPBE's error is mostly that of NH₃ and two alkanes, which it binds too weakly or not at all. In rev-vdW-DF2, 7 differences between them of over 0.2 eV (0.61 on average) were 25% off, and 100% had the right sign. So rev-vdW-DF2 missed our pass mark (0.2 eV and 25%, with differences under 50% off and 85% right in sign). Trends between faces are barely tested. No measured case had a halogen, a precursor or a large ligand, or was on Mo or a compound."], "this_network": {"fragments": 33, "steps": {"with a saddle": 30, "with no saddle on their lowest proposed path": 4, "with an estimated top": 1, "dropped, since a fragment of theirs falls apart by itself": 5}, "layers": 7}, "how_steps_are_given": "Each functional's list is the reaction energy and the barrier (electronic, in eV), and log10 of the rate constant per second at 200, 300 and 400 °C. All are for the bare face, and count from reactants that lie apart, so crowding changes them. A rate is the constant times each reactant's coverage, and a landing's is for one site at its dose's pressure. The bonds and the prefactor are rev-vdW-DF2's, and the prefactor goes with the electronic barrier at 300 °C. The lists of fastest steps rank only scissions, chosen transfers and desorption, and not additions or most other reverse steps, which may be faster.", "cycle": {"simulation": "rev-vdW-DF2's at 225 °C", "outcome": "self-limited growth", "its last cycle's balance for each Rh atom, to two figures, without traces but with side reactions, which an endless supply of gas can make huge": "0.49 [RhCl(PF3)2]2(g) + 1.5 H2(g) + 0.74 O2(g) → Rh(s) + 2 PF3(g) + 0.5 Cl2(g) + 1.5 H2O(g)", "doubt": "For its gases to leave at 225 °C, the model's crowding has to weaken their binding: Cl2's by at least 3.1 eV. On a real face they may stay, or react in another way.", "route": "One closed route along that cycle's net flows, for one unit of Rh. Others run beside it, so its net reaction needn't be the balance. On balance this route takes up no O2 and H2.", "net": {"reaction": "1/2 [RhCl(PF3)2]2(g) → Rh(s) + 2 PF3(g) + 1/2 Cl2(g)", "electronic energy, and free energy at 200, 300 and 400 °C with each gas at 1 bar, in eV": {"rev-vdW-DF2": [1.91, 0.24, -0.07, -0.38], "r²SCAN+rVV10": [2.59, 0.92, 0.6, 0.3], "optB88-vdW": [1.97, 0.3, -0.02, -0.32], "RPBE": [1.81, 0.14, -0.17, -0.48]}, "agreement": "The functionals disagree on the sign at 300 °C, where they differ by up to 0.77 eV, or 358% of its mean size.", "by_other_methods": {"about": "Enthalpy at 298 K, partly from measurement. The gases and the solid's free atoms are in each method, in Gaussians, with rev-vdW-DF2's vibrations. The atoms condense by their elements' measured enthalpies of sublimation (CRC Handbook, 2000), and a compound forms from its elements in rev-vdW-DF2. It has no spin–orbit coupling, whose lowering of a heavy atom would put deposition further downhill. No rate or simulation uses it. Against the tabulated enthalpies of 12 reductions of gaseous halides and oxides by H₂, the mean absolute error was 0.46 eV (20% of the mean size) in ωB97M-V, 0.55 (23%) in ωB97M(2) and 0.35 (15%) in CCSD(T). So ωB97M-V missed our pass mark (0.5 eV and 15%). On the 26 reactions by which the slabs' methods were checked, the mean absolute error was 0.72 eV (21% of the mean size) in ωB97M-V, 0.85 (25%) in ωB97M(2) and 0.32 (9.4%) in CCSD(T). On the 3 that burn ligands, the mean absolute error was 1.68 eV (2.7% of the mean size) in ωB97M-V, 1.68 (2.7%) in ωB97M(2) and 0.32 (2.1%) in CCSD(T) (on the 1 that gave a value). No scored case had Rh or Ir.", "enthalpy_at_25_°C_eV": {"ωB97M-V": 1.6, "ωB97M(2)": 2.18}}}, "doses": [{"dose": "[RhCl(PF3)2]2", "sum": "1/2 [RhCl(PF3)2]2(g) → Rh(s) + 2 PF3(g) + Cl*", "steps": [{"step": "[RhCl(PF3)2]2(g) → 2 RhCl(PF3)2*", "times": "1/2", "rev-vdW-DF2": [-5.56, 0.0, 3.5, 3.5, 3.4], "r²SCAN+rVV10": [-6.58, 0.0, 3.5, 3.5, 3.4], "optB88-vdW": [-5.61, 0.0, 3.5, 3.5, 3.4], "RPBE": [-2.56, 0.0, 3.5, 2.3, 0.3]}, {"step": "RhCl(PF3)2* → RhCl(PF3)* + PF3*", "rev-vdW-DF2": [-0.25, 0.05, 11.5, 11.6, 11.6], "r²SCAN+rVV10": [-0.18, 0.07, 11.3, 11.4, 11.5], "optB88-vdW": [-0.24, 0.05, 11.4, 11.5, 11.6], "RPBE": [-0.47, 0.07, 11.2, 11.3, 11.4], "bonds_at_the_saddle": "Rh–P 3.25 Å", "log10_prefactor": 12.0}, {"step": "RhCl(PF3)* → RhCl* + PF3*", "rev-vdW-DF2": [-0.11, 0.12, 11.2, 11.4, 11.5], "r²SCAN+rVV10": [-0.1, 0.0, 12.4, 12.4, 12.4], "optB88-vdW": [-0.12, 0.14, 11.0, 11.2, 11.4], "RPBE": [-0.28, 0.34, 8.9, 9.5, 9.9], "bonds_at_the_saddle": "Rh–F 2.54 Å", "log10_prefactor": 12.5}, {"step": "PF3* → PF3(g)", "times": "2", "rev-vdW-DF2": [1.85, 1.85, -2.3, 0.9, 3.2], "r²SCAN+rVV10": [2.31, 2.31, -7.2, -3.1, -0.3], "optB88-vdW": [1.85, 1.85, -2.3, 0.9, 3.1], "RPBE": [1.27, 1.27, 3.9, 6.1, 7.5], "log10_prefactor": 17.2}, {"step": "RhCl* → Rh* + Cl*", "rev-vdW-DF2": [-0.23, 0.17, 10.5, 10.8, 11.0], "r²SCAN+rVV10": [-0.38, 0.08, 11.5, 11.7, 11.7], "optB88-vdW": [-0.2, 0.17, 10.5, 10.8, 11.0], "RPBE": [0.12, 0.41, 8.0, 8.7, 9.3], "bonds_at_the_saddle": "Rh–Cl 2.54 Å", "log10_prefactor": 12.3}, {"step": "Rh* → Rh(s)", "reaction_energy_eV": {"rev-vdW-DF2": -0.83, "r²SCAN+rVV10": -0.84, "optB88-vdW": -0.76, "RPBE": -0.67}}]}, {"dose": "O2", "sum": "Cl* → 1/2 Cl2(g)", "steps": [{"step": "2 Cl* → Cl2(g)", "times": "1/2", "note": "No minimum was found for Cl2*, whose pieces stand for it.", "rev-vdW-DF2": [4.83, 4.83, -35.2, -26.4, -20.2], "r²SCAN+rVV10": [5.54, 5.54, -42.8, -32.6, -25.5], "optB88-vdW": [4.77, 4.77, -34.6, -25.9, -19.8], "RPBE": [3.73, 3.73, -23.5, -16.7, -12.0], "log10_prefactor": 16.1}]}]}, "competing_reactions": {"fastest_steps_of_each_reactant_and_ligand": {"RhCl(PF3)2*": [{"step": "RhCl(PF3)2* → Rh(PF3)2* + Cl*, with no saddle by assumption", "note": "Many starts of RhCl(PF3)2* fell apart as they relaxed on the learned potential PET-MAD, so the simulation lets it split and rejoin with no saddle, beside any path that has one. DFT didn't test that.", "reaction_energy_eV": {"rev-vdW-DF2": -0.36, "r²SCAN+rVV10": -0.57, "optB88-vdW": -0.26, "RPBE": 0.02}}, {"step": "RhCl(PF3)2* → RhCl(PF3)* + PF3*", "values": "as above"}, {"step": "RhCl(PF3)2* → Rh(PF3)2* + Cl*", "rev-vdW-DF2": [-0.36, 0.21, 9.9, 10.2, 10.5], "r²SCAN+rVV10": [-0.57, 0.23, 9.7, 10.1, 10.4], "optB88-vdW": [-0.26, 0.22, 9.7, 10.1, 10.4], "RPBE": [0.02, 0.21, 9.9, 10.3, 10.5], "bonds_at_the_saddle": "Rh–Cl 3.23 Å", "log10_prefactor": 12.1}, {"step": "RhCl(PF3)2* → RhCl(PF3)2(g)", "rev-vdW-DF2": [3.95, 3.95, -24.0, -16.8, -11.8], "r²SCAN+rVV10": [4.56, 4.56, -30.5, -22.2, -16.4], "optB88-vdW": [4.0, 4.0, -24.5, -17.3, -12.2], "RPBE": [2.1, 2.1, -4.3, -0.6, 2.0], "log10_prefactor": 17.9}], "O2*": [{"step": "O2* → 2 O*", "rev-vdW-DF2": [-2.43, 0.05, 12.0, 12.1, 12.1], "r²SCAN+rVV10": [-2.73, 0.03, 12.1, 12.2, 12.2], "optB88-vdW": [-2.43, 0.04, 12.0, 12.1, 12.1], "RPBE": [-2.09, 0.08, 11.7, 11.8, 11.9], "bonds_at_the_saddle": "O–O 1.38 Å", "log10_prefactor": 12.5}, {"step": "O2* → O2(g)", "rev-vdW-DF2": [1.94, 1.94, -3.6, -0.2, 2.2], "r²SCAN+rVV10": [1.91, 1.91, -3.3, 0.1, 2.5], "optB88-vdW": [1.97, 1.97, -4.0, -0.4, 2.0], "RPBE": [1.27, 1.27, 3.4, 5.7, 7.2], "log10_prefactor": 16.9}], "H2*": [{"step": "H2* → 2 H*", "note": "Its lowest proposed path had no saddle. Any further barrier is the height of a pose on that path over the lowest one.", "rev-vdW-DF2": [-0.99, 0.01, 12.6, 12.7, 12.8], "r²SCAN+rVV10": [-1.2, 0.03, 12.4, 12.5, 12.6], "optB88-vdW": [-0.89, 0.01, 12.6, 12.7, 12.8], "RPBE": [-0.8, 0.0, 13.0, 13.1, 13.1], "log10_prefactor": 12.8}, {"step": "H2* → H2(g)", "rev-vdW-DF2": [0.05, 0.05, 11.3, 11.2, 11.2], "r²SCAN+rVV10": [0.08, 0.08, 11.0, 11.0, 11.0], "optB88-vdW": [0.07, 0.07, 11.1, 11.1, 11.1], "RPBE": [-0.05, 0.0, 12.4, 12.1, 11.9], "log10_prefactor": 11.7}], "PF3*": [{"step": "PF3* → PF2* + F*", "rev-vdW-DF2": [0.05, 0.91, 3.4, 5.0, 6.2], "r²SCAN+rVV10": [-0.06, 0.97, 2.8, 4.5, 5.8], "optB88-vdW": [0.11, 0.93, 3.2, 4.9, 6.1], "RPBE": [0.24, 1.09, 1.5, 3.4, 4.8], "bonds_at_the_saddle": "F–P 2.28 Å", "log10_prefactor": 13.1}, {"step": "PF3* → PF3(g)", "values": "as above"}]}, "the_precursor_alone": {"about": "One dose and purge of the precursor on the clean face at 400 °C, in rev-vdW-DF2's simulation.", "gases_given_off_less_taken_up_per_nm2": {"PF3(g)": 17, "[RhCl(PF3)2]2(g)": -2.9, "RhCl(PF3)2(g)": -2.8, "Cl2(g)": 0.82}, "left_on_each_nm2": {"Cl*": 6.9}, "doubt": "For its gases to leave at 400 °C, the model's crowding has to weaken their binding: Cl2's by at least 2.6 eV. On a real face they may stay, or react in another way.", "one_of_its_routes": "[RhCl(PF3)2]2(g) → 2 Rh(s) + 4 PF3(g) + 2 Cl*", "steps": [{"step": "[RhCl(PF3)2]2(g) → 2 RhCl(PF3)2*", "values": "as above"}, {"step": "RhCl(PF3)2* → RhCl(PF3)* + PF3*", "times": "2", "values": "as above"}, {"step": "RhCl(PF3)* → RhCl* + PF3*", "times": "2", "values": "as above"}, {"step": "PF3* → PF3(g)", "times": "4", "values": "as above"}, {"step": "RhCl* → Rh* + Cl*", "times": "2", "values": "as above"}, {"step": "Rh* → Rh(s)", "times": "2", "values": "as above"}]}, "by_thermodynamics": {"about": "Each reactant's most favourable overall reaction by itself or with the film, whatever its rate, among the calculated solids and this network's gases, by rev-vdW-DF2's free energy at 300 °C.", "[RhCl(PF3)2]2": {"reaction": "[RhCl(PF3)2]2(g) → 2 Rh(s) + 4 PF3(g) + Cl2(g)", "electronic energy, and free energy at 200, 300 and 400 °C with each gas at 1 bar, in eV": {"rev-vdW-DF2": [3.83, 0.48, -0.14, -0.76], "r²SCAN+rVV10": [5.17, 1.83, 1.2, 0.59], "optB88-vdW": [3.93, 0.59, -0.03, -0.65], "RPBE": [3.63, 0.29, -0.34, -0.95]}, "agreement": "The functionals disagree on the sign at 300 °C, where they differ by up to 1.54 eV, or 360% of its mean size."}, "O2": {"reaction": "Rh(s) + O2(g) → RhO2(s)", "electronic energy, and free energy at 200, 300 and 400 °C with each gas at 1 bar, in eV": {"rev-vdW-DF2": [-2.83, -1.84, -1.65, -1.45], "r²SCAN+rVV10": [-3.03, -2.04, -1.85, -1.66], "optB88-vdW": [-3.05, -2.07, -1.87, -1.68], "RPBE": [-1.83, -0.85, -0.65, -0.46]}, "agreement": "The functionals agree on the sign at 300 °C, where they differ by up to 1.22 eV, or 81% of its mean size."}, "H2": "none"}, "decomposition_in_the_gas": {"method": "Single points in Gaussian bases in our DFT code, on PBE0-D3(BJ) structures, for the single steps that a search with the learned potential OrbMol-v2 found likeliest. Saddles have transition-state theory's rates, and bonds that break without one a ceiling, from rejoining at every collision. The rates are for 10 Pa of the vapour in 100 Pa of N2, and are forward ones alone, so less is lost where the products rejoin. Surfaces, chains and routes of several steps aren't counted, and can be far faster. Against 5 measured rates of silanes' and aluminium alkyls' eliminations at high pressure, the rates were off by a mean factor of 18.1 in ωB97M-V, 19.8 in PBE0-D3(BJ) and 86.0 in r²SCAN-D4. As free-energy barriers, in ωB97M-V, 8 differences between them of over 0.2 eV (0.68 on average) were 29% off, and 100% had the right sign. So ωB97M-V missed our pass mark (tenfold, with differences under 50% off and 85% right in sign). No transition metal's rate was checked, nor the slowing at low pressure. These rates aren't in the simulation.", "[RhCl(PF3)2]2": {"fastest_at_400_°C": "Rh2Cl2(PF3)4 → Rh2Cl2(PF3)3 + PF3", "log10 of a ceiling on the calculated channels' forward rate per second at 200, 300 and 400 °C": {"ωB97M-V": [-3.0, 1.0, 3.8], "PBE0-D3(BJ)": [-5.1, -0.7, 2.4], "r²SCAN-D4": [-7.0, -2.3, 1.1], "ωB97M(2)": [-5.8, -1.3, 1.9]}, "notes_on_the_results": {"doubts": ["The splitting of Rh2Cl2(PF3)4 isn't counted as decomposition. In ωB97M-V, under 0.1% of the formula units in 10 Pa are single RhCl(PF3)2 at 100 °C, and 0.626% at 400 °C. The total lacks their reactions with each other, and the oligomers' own channels, but for a neutral ligand's loss."]}}, "O2": {"fastest_at_400_°C": "O2 → 2 O", "log10 of a ceiling on the calculated channels' forward rate per second at 200, 300 and 400 °C": {"ωB97M-V": [-48.3, -38.7, -32.0], "PBE0-D3(BJ)": [-49.1, -39.4, -32.5], "r²SCAN-D4": [-51.4, -41.2, -34.1], "ωB97M(2)": [-47.9, -38.4, -31.7], "CCSD(T)": [-45.8, -36.6, -30.2]}}, "H2": {"fastest_at_400_°C": "H2 → 2 H", "log10 of a ceiling on the calculated channels' forward rate per second at 200, 300 and 400 °C": {"ωB97M-V": [-39.8, -31.6, -25.8], "PBE0-D3(BJ)": [-38.0, -30.1, -24.5], "r²SCAN-D4": [-39.4, -31.3, -25.6], "ωB97M(2)": [-39.8, -31.6, -25.8], "CCSD(T)": [-40.2, -31.9, -26.1]}}}}, "simulated_growth": {"about": "Simulated every 25 °C. Growth is the metal's atoms a nm² in the last cycle, and counts from 0.15. It's unlimited, as in chemical vapour deposition, if it's over 30 or if a dose of the precursor by itself still deposits over a quarter as much after 200 to 1,900 s of it, on the shared steps, which lack any traps or routes that this cycle's add. That deposit may then still be changing, by tenfold or more. What one reactant deposits otherwise is named at about that share, and etching is a net loss of the metal. Such rates assume an endless supply of gas. Self-limited growth needn't be saturated, since the cycle may clear the residues that stop a reactant by itself. A window is where growth is self-limited, the metal's share of the deposit is within 9 at.% of the film's, the precursor doesn't go on depositing with its residues, and no foreign solid is named. One is named only if it's favoured at the end of every dose (in unlimited growth, of the precursor's), among the elements and the incomplete set of compounds, nearly all binary, that were calculated. The face also has to hold over one atom a nm² of each of its foreign elements, even if only in whole ligands, so a solid may be favoured within a window too. Of several, the one that gains most for each of its atoms is named, though another may be more stable. All four functionals put every checked deposition from a halide, a carbonyl or RuO4 too far uphill, by about half of its enthalpy's mean size, so a lack of growth, or etching, may be false even where they agree.", "doubt": "RhO2 leaves as fast as its vapour pressure in the model allows at 350 to 425 °C in RPBE. That rate is an upper bound, and the pressure can be several powers of ten off, so any etching, onset or end of growth there is unsure. Near or below the simulated amounts of O*, DFT's layers rebuild the face or react, so their saturation is unsure, and a real face may go on reacting.", "rev-vdW-DF2": {"°C": [100, 150, 200, 250, 300, 350, 400], "Rh in a cycle": [7.3, 6.8, 6.0, 7.0, 7.2, 7.3, 8.6], "Rh from the precursor alone": [0, 0, 0, 0, 0.012, 0.27, 1.6], "still_changing_in_the_last_cycle": "200 °C"}, "r²SCAN+rVV10": {"outcomes": {"50 to 475 °C": "self-limited growth", "500 to 650 °C": "unlimited growth"}, "°C": [100, 150, 200, 250, 300, 350, 400], "Rh in a cycle": [16, 10, 7.3, 6.4, 8.2, 8.5, 8.8], "Rh from the precursor alone": [0, 0, 0, 0, 0, 0, 0.098], "still_changing_in_the_last_cycle": "225 to 250 °C"}, "optB88-vdW": {"outcomes": {"50 to 400 °C": "self-limited growth", "425 to 650 °C": "unlimited growth"}, "°C": [100, 150, 200, 250, 300, 350, 400], "Rh in a cycle": [7.0, 6.8, 6.6, 6.9, 6.9, 7.0, 8.3], "Rh from the precursor alone": [0, 0, 0, 0, 0.015, 0.14, 1.4]}, "RPBE": {"outcomes": {"50 to 350 °C": "self-limited growth", "375 to 475 °C": "unlimited growth", "500 to 650 °C": "etching"}, "°C": [100, 150, 200, 250, 300, 350, 400], "Rh in a cycle": [6.9, 6.9, 6.9, 6.9, 7.0, 7.6, 10], "Rh from the precursor alone": [0, 0, 0, 0.009, 0.11, 0.98, 6.2]}, "rev-vdW-DF2, if every adsorbate crowds every other": {"50 to 400 °C": "self-limited growth", "425 to 650 °C": "unlimited growth"}, "rev-vdW-DF2, if a metal atom can join or leave the film with one halogen, as at a kink": {"50 to 400 °C": "self-limited growth", "425 to 650 °C": "unlimited growth"}}, "simulated_window_up_to_400_°C": {"rev-vdW-DF2": "50 to 400 °C", "r²SCAN+rVV10": "50 to 400 °C", "optB88-vdW": "50 to 400 °C", "RPBE": "50 to 350 °C", "agreement": "All have one, and share 50 to 350 °C.", "rev-vdW-DF2, if every adsorbate crowds every other": "50 to 400 °C", "rev-vdW-DF2, if a metal atom can join or leave the film with one halogen, as at a kink": "50 to 400 °C", "solids_within_a_cycle": "At 225 °C rev-vdW-DF2 favours solid RhO2 after O2, by 0.50 eV an atom. The model keeps such atoms on top, for another dose to remove, so a real film may be less pure, or that solid."}}